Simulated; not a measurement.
{"formula": "Na2SrCaCl6", "space_group": "R3", "property": "refractive index and optical absorption", "method": {"name": "r²SCAN+rVV10 by independent particles, moved to HSE06's gap, without excitons, local fields, phonons or spin–orbit coupling", "program": "dft", "known_error": "In our tests on 54 crystals with direct gaps over 1.2 eV, it missed the refractive index measured below the gap by 3% on average, while Abbe numbers were about a quarter too high, and absorption near the edge was often only half the measured."}, "notes": ["The onsets rest on HSE06's gap, which is too narrow in such halides, and leave out excitons, which lower a real edge and so take back part of that error. In our tests on five, that gap lay from 1.5 eV under the measured edge of absorption to 0.3 above it.", "The remaining notes are on the crystal's structure and ground state.", "The gap of a halide in r²SCAN+rVV10 is typically 25 to 35% too narrow, by our tests."], "structure": {"cell": {"a": 7.025, "c": 18.862}, "sites": [["Na", "3a", 0, 0, 0], ["Na", "3a", 0, 0, 0.4961], ["Sr", "3a", 0, 0, 0.2003], ["Ca", "3a", 0, 0, 0.6959], ["Cl", "9b", 0.0156, 0.7115, 0.5999], ["Cl", "9b", 0.0247, 0.3533, 0.764]], "relaxed_in": "r²SCAN+rVV10", "starting_structure": "a calculated one from the Alexandria database"}, "values": {"refractive_index_at_long_wavelengths": 1.62, "electronic_permittivity": 2.63, "refractive_index_at_589_nm": 1.64, "birefringence_at_long_wavelengths": 0.006, "birefringence_at_589_nm": 0.007, "abbe_number": 47, "onset_of_direct_absorption_at_1_per_μm_eV": 6.93, "onset_above_band_gap_eV": 0.05, "onset_of_direct_absorption_at_10_per_μm_eV": 7.58, "direct_absorption_at_589_nm_per_μm": 0, "efficiency_of_an_ideal_solar_cell_0.5_μm_thick_by_direct_absorption_percent": 0.0}, "ground_state": {"method": "r²SCAN+rVV10", "program": "dft", "energy_above_hull_meV_per_atom": 35, "magnetic_order": "none"}, "notes_on_the_results": {"notes": ["Every transition is moved up by 0.74 eV, which makes the least direct gap 6.88 eV, as in HSE06. That is also its band gap.", "The transition across r²SCAN+rVV10's least direct gap, at Γ, is allowed: its Kane energy 2|p|²/m is 2.55 eV, as a mean over polarisations (0.00 across c and 7.6 along c). Another strong transition lies only 0.07 eV higher, and isn't counted.", "The polarisations' onsets lie close together: their spread, from where one reaches 1 per μm to where all do, is 0.06 eV.", "Up to 14 eV, the mean ε₂, smoothed by 0.1 eV, has peaks of 4.4 at 8.5 eV, 3.8 at 9.7 eV and 3.2 at 12.8 eV."]}, "run_times": {"this_property": ["HSE06 single point with band energies (10 atoms, 25 k-points, bands at 3 k-points): 13 s on 16 vCPUs (Intel Xeon).", "r²SCAN+rVV10 single point with independent-particle optics (10 atoms, 4×4×4 k-mesh, 103 bands, k·p interpolation between the k-points): 76 s on 4 vCPUs (Intel Xeon).", "r²SCAN+rVV10 single point with independent-particle optics (10 atoms, 4×4×4 k-mesh, 1 k-point for the optics, 41 empty bands): 57 s on 4 vCPUs (Intel Xeon).", "Together these used 12 vCPU-minutes."]}}